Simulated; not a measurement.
{"formula": "Ti10Nb4Ga", "space_group": "C2/m", "property": "electric field gradients and quadrupole couplings", "method": {"name": "r²SCAN", "program": "dft", "known_error": "In our tests on 74 crystals, none a known magnet or with a U, 83 quadrupole couplings lay typically 10% from the measured ones, but small ones can be far off, and in four salts with nearly degenerate d orbitals Fe's Mössbauer splittings were mostly 1.6 to 3 times too large."}, "notes": ["The gradients are for atoms at rest. Vzz is the tensor's principal value of largest size. A coupling is the size of eQVzz/h, for the isotope's tabulated quadrupole moment Q (Stone, IAEA, INDC(NDS)-0833, 2021). A site's number counts its element's sites in the structure's order.", "The gradients are those of the magnetic state, whose order, uneven filling of the orbitals or slight distortion can give a site a gradient or an asymmetry that the structure's symmetry forbids. Where it makes a site's atoms differ, the largest is given. An NQR line leaves out the hyperfine field of that order, which would split it.", "The remaining notes are on the crystal's structure and ground state.", "r²SCAN can give a metal moments that are too large, or that the real one lacks, and can choose the wrong order."], "caution": "Some of these results are doubtful; see the notes after them.", "structure": {"cell": {"a": 13.857, "b": 4.598, "c": 8.525, "beta": 105.55}, "sites": [["Ti", "4i", 0.0704, 0, 0.3994], ["Ti", "4i", 0.1326, 0, 0.7959], ["Ti", "4i", 0.2702, 0, 0.6063], ["Ti", "4i", 0.3311, 0, 0.995], ["Ti", "4i", 0.469, 0, 0.7988], ["Nb", "4i", 0.2058, 0, 0.2004], ["Nb", "4i", 0.4026, 0, 0.4051], ["Ga", "2a", 0, 0, 0]], "relaxed_in": "r²SCAN", "starting_structure": "a calculated one from the Alexandria database"}, "values": {"sites": {"Ti1": {"Vzz_1e21_V_per_m2": 2.34, "asymmetry": 0.26, "isotope": "49Ti", "quadrupole_coupling_size_MHz": 14.0, "highest_NQR_line_MHz": 2.97}, "Ti2": {"Vzz_1e21_V_per_m2": 1.37, "asymmetry": 0.21, "isotope": "49Ti", "quadrupole_coupling_size_MHz": 8.2, "highest_NQR_line_MHz": 1.75}, "Ti3": {"Vzz_1e21_V_per_m2": -0.42, "asymmetry": 0.18, "isotope": "49Ti", "quadrupole_coupling_size_MHz": 2.48, "highest_NQR_line_MHz": 0.531}, "Ti4": {"Vzz_1e21_V_per_m2": -2.3, "asymmetry": 0.39, "isotope": "49Ti", "quadrupole_coupling_size_MHz": 13.7, "highest_NQR_line_MHz": 2.9}, "Ti5": {"Vzz_1e21_V_per_m2": -1.19, "asymmetry": 0.9, "isotope": "49Ti", "quadrupole_coupling_size_MHz": 7.11, "highest_NQR_line_MHz": 1.39}, "Nb1": {"Vzz_1e21_V_per_m2": -1.17, "asymmetry": 0.68, "isotope": "93Nb", "quadrupole_coupling_size_MHz": 9.06, "highest_NQR_line_MHz": 1.45}, "Nb2": {"Vzz_1e21_V_per_m2": -1.26, "asymmetry": 0.94, "isotope": "93Nb", "quadrupole_coupling_size_MHz": 9.72, "highest_NQR_line_MHz": 1.5}, "Ga": {"Vzz_1e21_V_per_m2": 0.39, "asymmetry": 0.4, "Vzz_axis": "at 62° to its shortest bond (to Ti)", "isotope": "69Ga", "quadrupole_coupling_size_MHz": 1.62, "highest_NQR_line_MHz": 0.829}}}, "ground_state": {"method": "r²SCAN", "program": "dft", "energy_above_hull_meV_per_atom": 68, "magnetic_order": "antiferromagnetic"}, "notes_on_the_results": {"notes": ["By Löwdin's projections, Ga's p orbital along the axis of Vzz holds 0.96 electrons, and the two across it 0.99 each on average. These counts move charge from anions to cations, so they compare only between sites with like neighbours, and to about 0.03 electron. In our tests an imbalance of under 0.2 electron followed the gradient poorly.", "At Ti1, Ti2, Ti3, Ti4, Ti5, Nb1 and Nb2, a coarser mesh of k-points may change the gradient by up to a quarter, or by 0.04 × 10²¹ V/m² where it is small.", "Where the asymmetry is near 1, Vzz's sign and axis say little.", "The remaining notes are on the crystal's structure and ground state.", "The crystal's relaxation began in space group P-1 with 15 atoms in the primitive cell, and ended within 0.03 Å of the higher symmetry of space group C2/m."]}, "run_times": {"this_property": ["r²SCAN single point with electric field gradients, 2 runs (30 atoms, spin-polarised): 2.2 min (120 k-points) and 5.5 min (210 k-points) on 16 vCPUs (AMD EPYC).", "r²SCAN single point (30 atoms, 198 k-points, spin-polarised): 12 min on 16 vCPUs (Intel Xeon).", "Together these used 5.2 vCPU-hours."]}}